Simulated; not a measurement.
{"material": "amorphous Ti₀.₇Hf₀.₃O₂ on InSb", "family": "amorphous insulators on silicon, germanium and other cubic channels", "design": {"channel": "InSb", "host": "Ti", "guest": "Hf", "share": 0.3, "nitrogen": 0}, "what": "one periodic stack of amorphous Ti₀.₇Hf₀.₃O₂ and InSb(001), with two interfaces", "formula": "Hf18In48Ti42O132Sb40", "method": "A stack is periodic, with two abrupt interfaces on InSb(001), and has no native oxide, interlayer, hydrogen or fixed charge. Both of the channel's faces end in In. The insulator has just enough extra anions to take the electrons of the faces' cut bonds. The insulator was melted and quenched between the faces by the learned potential PET-MAD, with every mass set to 25 u, under restraints that keep the channel whole, its back bonds free of anions, the anions apart and the film unpolarised. Then r²SCAN relaxed it for up to about eight steps at one k-point, with the channel's inner planes held, and lined up the two sides by the potentials at their atoms. The insulator's edges are medians over 6 cells of the glass alone, which PET-MAD quenched and r²SCAN relaxed. They are from PBE0 with 1/ε∞ of exact exchange, in one snapshot of PET-MAD's zero-point and 300 K vibrations. The channel's edges are HSE06's at r²SCAN's lattice, with the valence edge raised as spin–orbit coupling raises r²SCAN's. The code is our DFT code, but for the channel's lattice and spin–orbit shift and the glass's ε∞, which are VASP's.", "check_against_measurements": {"summary": "This method failed its check, against internal photoemission from one group on 12 channels and photoemission from seven groups on silicon. Between channels, a change in the insulator's conduction edge over the channel's valence edge was 0.68 eV off (root mean square), where 0.5 was allowed and predicting no change gives 0.70. A change of insulator was 0.69 eV off for electrons, against 0.64, and 0.87 for holes, against 0.92. Without silica, both were about twice as far off as predicting no change. Against internal photoemission, the conduction edges of insulators other than silica lay 0.5 eV too low on silicon, on average, and 0.5 eV too high on germanium. Barriers for holes were 0.7 eV too high on average, and Al₂O₃'s and HfO₂'s on silicon 0.9 to 2.3 eV too high. Nine of the alloy channels weren't compared, SiGe among them. The channel's gap, which the barrier for electrons subtracts, is unchecked, as are the density, the permittivity and the bonds.", "properties": {}}, "caveats": ["The potential feels no long-range field, and it sets where the ions near the interface end up, and so the interface's dipole. Melting eight pairs again in r²SCAN moved their mean barriers by up to 0.7 eV, and the standard errors leave that out.", "A stack has a gap if r²SCAN gives it over 0.3 eV at its one k-point. The others are averaged in, and the mean is unsound if they are the majority.", "By our own rule, a cell is partly crystallised if its cations' strongest Bragg peak is over half a perfect crystal's. Glassy ones have 0.15 to 0.4 of it, and some lie between.", "The hybrid's gaps of these glasses can miss those of real films by about 2 eV either way. Silica's is 9.9 eV against a measured 8.9 (Afanas'ev and Stesmans, 2000)."], "caution": "Some of these results are doubtful; see the notes after them.", "this_stack": {"electron_barrier_ev": 1.604, "hole_barrier_ev": 3.298, "r2scan_gap_at_one_k_point_ev": 0.927}, "mean_of_all_stacks": {"electron_barrier_ev": 1.978, "hole_barrier_ev": 2.922, "percent_with_a_gap": 100.0}, "partly_crystallised": false, "strongest_bragg_peak_of_the_cations": 0.202, "mean_atom_of_the_channel_faces": {"bonds_to_insulator_anions": 2.625, "bonds_to_insulator_cations": 0.188, "bonds_along_the_face": 0.0, "share_with_under_four_bonds": 0.0}, "largest_force_left_ev_angstrom": 0.537, "quench_ps": 13.8, "structure_from_learned_potential": {"lattice_angstrom": [[13.113, 0.0, 0.0], [0.0, 13.113, 0.0], [0.0, 0.0, 34.17]], "sites_fractional": [["In", 0.0305, 0.0052, 0.4855], ["In", 0.2328, 0.2466, 0.4854], ["In", 0.997, 0.5122, 0.4762], ["In", 0.2172, 0.7164, 0.477], ["In", 0.5274, 0.9943, 0.4825], ["In", 0.7254, 0.2165, 0.4647], ["In", 0.5514, 0.5208, 0.5074], ["In", 0.7196, 0.7026, 0.4742], ["Sb", 0.1243, 0.3759, 0.4333], ["Sb", 0.3775, 0.123, 0.4406], ["Sb", 0.1325, 0.8764, 0.4309], ["Sb", 0.3821, 0.6068, 0.4409], ["Sb", 0.6109, 0.3816, 0.4364], ["Sb", 0.8847, 0.1047, 0.4304], ["Sb", 0.624, 0.862, 0.4296], ["Sb", 0.8653, 0.613, 0.4227], ["In", 0.9979, 0.2477, 0.3852], ["In", 0.2566, 0.0058, 0.3852], ["In", 0.9982, 0.7503, 0.3844], ["In", 0.2551, 0.5026, 0.3861], ["In", 0.4959, 0.2501, 0.3869], ["In", 0.748, 0.9929, 0.3831], ["In", 0.4856, 0.7384, 0.3861], ["In", 0.7364, 0.4843, 0.3819], ["Sb", 0.125, 0.125, 0.3358], ["Sb", 0.375, 0.375, 0.3358], ["Sb", 0.125, 0.625, 0.3358], ["Sb", 0.375, 0.875, 0.3358], ["Sb", 0.625, 0.125, 0.3358], ["Sb", 0.875, 0.375, 0.3358], ["Sb", 0.625, 0.625, 0.3358], ["Sb", 0.875, 0.875, 0.3358], ["In", 0.0, 0.0, 0.2878], ["In", 0.25, 0.25, 0.2878], ["In", 0.0, 0.5, 0.2878], ["In", 0.25, 0.75, 0.2878], ["In", 0.5, 0.0, 0.2878], ["In", 0.75, 0.25, 0.2878], ["In", 0.5, 0.5, 0.2878], ["In", 0.75, 0.75, 0.2878], ["Sb", 0.125, 0.375, 0.2398], ["Sb", 0.375, 0.125, 0.2398], ["Sb", 0.125, 0.875, 0.2398], ["Sb", 0.375, 0.625, 0.2398], ["Sb", 0.625, 0.375, 0.2398], ["Sb", 0.875, 0.125, 0.2398], ["Sb", 0.625, 0.875, 0.2398], ["Sb", 0.875, 0.625, 0.2398], ["In", 0.0, 0.25, 0.1919], ["In", 0.25, 0.0, 0.1919], ["In", 0.0, 0.75, 0.1919], ["In", 0.25, 0.5, 0.1919], ["In", 0.5, 0.25, 0.1919], ["In", 0.75, 0.0, 0.1919], ["In", 0.5, 0.75, 0.1919], ["In", 0.75, 0.5, 0.1919], ["Sb", 0.125, 0.125, 0.1439], ["Sb", 0.375, 0.375, 0.1439], ["Sb", 0.125, 0.625, 0.1439], ["Sb", 0.375, 0.875, 0.1439], ["Sb", 0.625, 0.125, 0.1439], ["Sb", 0.875, 0.375, 0.1439], ["Sb", 0.625, 0.625, 0.1439], ["Sb", 0.875, 0.875, 0.1439], ["In", 0.9989, 0.998, 0.095], ["In", 0.2407, 0.2565, 0.0955], ["In", 0.9965, 0.4991, 0.0946], ["In", 0.2419, 0.7596, 0.0961], ["In", 0.4982, 0.9975, 0.0938], ["In", 0.7476, 0.2546, 0.0959], ["In", 0.5054, 0.4951, 0.0965], ["In", 0.7501, 0.7507, 0.0954], ["Sb", 0.1045, 0.3622, 0.047], ["Sb", 0.3549, 0.1192, 0.0475], ["Sb", 0.1263, 0.8826, 0.043], ["Sb", 0.3698, 0.623, 0.0552], ["Sb", 0.6276, 0.3781, 0.0445], ["Sb", 0.8558, 0.1129, 0.0506], ["Sb", 0.6221, 0.8684, 0.0452], ["Sb", 0.8522, 0.6073, 0.0475], ["In", 0.002, 0.1864, 0.9975], ["In", 0.211, 0.0419, 0.988], ["In", 0.0025, 0.7239, 0.0113], ["In", 0.235, 0.5091, 0.0093], ["In", 0.4554, 0.2791, 0.0092], ["In", 0.7019, 0.0289, 0.9939], ["In", 0.5175, 0.6993, 0.0034], ["In", 0.7235, 0.5107, 0.9821], ["O", 0.5743, 0.4973, 0.5722], ["O", 0.796, 0.4101, 0.5763], ["Hf", 0.2166, 0.3217, 0.9494], ["O", 0.8957, 0.6267, 0.8778], ["Hf", 0.687, 0.1505, 0.5527], ["O", 0.2075, 0.3739, 0.6207], ["O", 0.9368, 0.5811, 0.5329], ["O", 0.0496, 0.0366, 0.9729], ["O", 0.7726, 0.4126, 0.9352], ["O", 0.0083, 0.029, 0.5475], ["O", 0.6686, 0.1494, 0.9534], ["O", 0.6157, 0.0901, 0.7295], ["O", 0.5748, 0.8832, 0.8838], ["O", 0.9674, 0.473, 0.9531], ["O", 0.5403, 0.177, 0.5764], ["O", 0.4917, 0.6722, 0.895], ["O", 0.9834, 0.4246, 0.8669], ["Ti", 0.3282, 0.334, 0.8617], ["O", 0.0541, 0.5771, 0.8228], ["Ti", 0.8675, 0.2954, 0.5489], ["O", 0.852, 0.6761, 0.6433], ["Ti", 0.3538, 0.5532, 0.7763], ["Ti", 0.297, 0.007, 0.7803], ["O", 0.7454, 0.0172, 0.8857], ["O", 0.1267, 0.6424, 0.5915], ["Ti", 0.2881, 0.3906, 0.579], ["O", 0.6319, 0.7978, 0.5814], ["Ti", 0.5226, 0.7702, 0.5479], ["Ti", 0.4836, 0.3478, 0.6458], ["Ti", 0.491, 0.9508, 0.8472], ["O", 0.7598, 0.6006, 0.5778], ["O", 0.3301, 0.6605, 0.7444], ["O", 0.0911, 0.3711, 0.7971], ["Ti", 0.0104, 0.6643, 0.6149], ["Ti", 0.1014, 0.353, 0.8492], ["O", 0.5715, 0.685, 0.51], ["O", 0.9618, 0.6827, 0.9518], ["Ti", 0.8355, 0.5279, 0.7517], ["Ti", 0.6466, 0.9286, 0.6104], ["O", 0.3567, 0.1206, 0.632], ["O", 0.8876, 0.3986, 0.512], ["O", 0.4384, 0.6892, 0.5816], ["Hf", 0.6978, 0.3749, 0.8855], ["Hf", 0.195, 0.5893, 0.8465], ["O", 0.4506, 0.7978, 0.9603], ["O", 0.8792, 0.6322, 0.7173], ["Ti", 0.3676, 0.7146, 0.9273], ["Hf", 0.5293, 0.1788, 0.9209], ["O", 0.1997, 0.8752, 0.8691], ["O", 0.6035, 0.4106, 0.8326], ["O", 0.2358, 0.2704, 0.8332], ["O", 0.052, 0.7483, 0.6587], ["Ti", 0.4969, 0.6078, 0.6229], ["O", 0.469, 0.0495, 0.889], ["O", 0.4137, 0.4069, 0.822], ["O", 0.1115, 0.6337, 0.8981], ["O", 0.9818, 0.5354, 0.6366], ["Ti", 0.5383, 0.3378, 0.5627], ["Ti", 0.3787, 0.3283, 0.739], ["Ti", 0.8442, 0.701, 0.9204], ["O", 0.7428, 0.8439, 0.6368], ["O", 0.4876, 0.0749, 0.963], ["O", 0.2694, 0.7389, 0.6312], ["O", 0.1176, 0.1433, 0.5031], ["Hf", 0.9564, 0.9669, 0.9351], ["O", 0.0001, 0.2232, 0.743], ["O", 0.8686, 0.4374, 0.7096], ["O", 0.7635, 0.2292, 0.7007], ["O", 0.7184, 0.546, 0.5007], ["O", 0.5571, 0.0043, 0.8078], ["O", 0.4074, 0.0552, 0.7575], ["Hf", 0.4646, 0.4683, 0.9441], ["Ti", 0.8715, 0.5457, 0.6669], ["O", 0.8926, 0.873, 0.6958], ["Hf", 0.9768, 0.7552, 0.7101], ["O", 0.1134, 0.6144, 0.9939], ["Hf", 0.479, 0.9411, 0.9359], ["O", 0.2047, 0.4403, 0.8653], ["O", 0.1657, 0.2024, 0.9795], ["O", 0.3895, 0.467, 0.8912], ["O", 0.635, 0.9233, 0.9504], ["O", 0.3428, 0.3877, 0.9809], ["O", 0.6109, 0.1953, 0.8056], ["O", 0.2835, 0.6975, 0.8776], ["O", 0.5518, 0.1936, 0.6599], ["Ti", 0.9219, 0.5431, 0.8384], ["Ti", 0.8419, 0.9526, 0.6567], ["O", 0.211, 0.1384, 0.578], ["Ti", 0.736, 0.7089, 0.6131], ["O", 0.2375, 0.331, 0.5367], ["Ti", 0.538, 0.1089, 0.7715], ["Ti", 0.6998, 0.5286, 0.8142], ["Ti", 0.1784, 0.8379, 0.6492], ["O", 0.0527, 0.2059, 0.832], ["O", 0.6306, 0.6357, 0.6326], ["O", 0.3792, 0.322, 0.6856], ["O", 0.8882, 0.0877, 0.6644], ["O", 0.4198, 0.4578, 0.7467], ["O", 0.3908, 0.5998, 0.8252], ["O", 0.4625, 0.3914, 0.5248], ["O", 0.7551, 0.4887, 0.6514], ["Ti", 0.7139, 0.8961, 0.9064], ["O", 0.3439, 0.9787, 0.8328], ["O", 0.4578, 0.2511, 0.863], ["O", 0.6361, 0.1054, 0.4989], ["O", 0.5773, 0.4699, 0.9017], ["O", 0.1698, 0.4659, 0.9495], ["O", 0.1805, 0.0809, 0.8843], ["O", 0.7091, 0.7568, 0.8828], ["O", 0.4783, 0.4814, 0.6475], ["Ti", 0.4834, 0.507, 0.854], ["O", 0.3833, 0.869, 0.8913], ["O", 0.2569, 0.5165, 0.6833], ["O", 0.7065, 0.4833, 0.7643], ["O", 0.7862, 0.464, 0.8496], ["Ti", 0.6917, 0.4696, 0.6049], ["O", 0.8335, 0.035, 0.9577], ["O", 0.2172, 0.7805, 0.7018], ["O", 0.8069, 0.1964, 0.5918], ["Ti", 0.5751, 0.7355, 0.8632], ["O", 0.4594, 0.2465, 0.7701], ["O", 0.2075, 0.9669, 0.6609], ["Hf", 0.0859, 0.5005, 0.7604], ["O", 0.0678, 0.6609, 0.4879], ["O", 0.7556, 0.6419, 0.9503], ["O", 0.0562, 0.8551, 0.9238], ["O", 0.6528, 0.3024, 0.5383], ["O", 0.0913, 0.645, 0.739], ["O", 0.5619, 0.551, 0.9793], ["O", 0.9537, 0.0766, 0.8943], ["O", 0.2247, 0.5161, 0.7886], ["O", 0.845, 0.7596, 0.5041], ["Ti", 0.8173, 0.5152, 0.5364], ["O", 0.991, 0.2544, 0.5663], ["O", 0.4903, 0.8895, 0.5274], ["O", 0.0599, 0.832, 0.7498], ["O", 0.9075, 0.2321, 0.9509], ["Ti", 0.9662, 0.7276, 0.5212], ["Ti", 0.9251, 0.1692, 0.6237], ["Ti", 0.0874, 0.1473, 0.5576], ["Ti", 0.063, 0.5685, 0.9466], ["Ti", 0.5242, 0.2936, 0.819], ["O", 0.0853, 0.4141, 0.7128], ["Ti", 0.155, 0.772, 0.9071], ["O", 0.5959, 0.6123, 0.8328], ["O", 0.4428, 0.6712, 0.6632], ["O", 0.9102, 0.9392, 0.6117], ["O", 0.6116, 0.3542, 0.6181], ["Hf", 0.3164, 0.8055, 0.8337], ["O", 0.2435, 0.3065, 0.7447], ["O", 0.029, 0.8545, 0.5216], ["O", 0.9513, 0.754, 0.5777], ["O", 0.0823, 0.2819, 0.905], ["O", 0.6943, 0.0069, 0.5734], ["O", 0.7038, 0.0233, 0.6557], ["O", 0.3084, 0.2727, 0.9102], ["O", 0.1195, 0.8753, 0.6013], ["O", 0.3055, 0.5306, 0.5771], ["Ti", 0.4845, 0.1121, 0.6207], ["O", 0.83, 0.2766, 0.8832], ["Hf", 0.9216, 0.3583, 0.9193], ["O", 0.9487, 0.2832, 0.6519], ["Ti", 0.0061, 0.9003, 0.5749], ["Hf", 0.904, 0.2872, 0.7055], ["O", 0.2053, 0.714, 0.8089], ["O", 0.1908, 0.0906, 0.7769], ["O", 0.4746, 0.8084, 0.8279], ["O", 0.1793, 0.2156, 0.6747], ["O", 0.3713, 0.5968, 0.9532], ["Hf", 0.2017, 0.1083, 0.6368], ["O", 0.8137, 0.1968, 0.5175], ["O", 0.3021, 0.9881, 0.9413], ["O", 0.4135, 0.3282, 0.6008], ["O", 0.8154, 0.6071, 0.8021], ["Ti", 0.1759, 0.7627, 0.755], ["Ti", 0.6689, 0.1384, 0.6844], ["O", 0.938, 0.4754, 0.7794], ["Hf", 0.2043, 0.3668, 0.6792], ["O", 0.8441, 0.8484, 0.9258], ["O", 0.5054, 0.3109, 0.9501], ["Ti", 0.2795, 0.9822, 0.8888], ["Hf", 0.1252, 0.2284, 0.7741], ["O", 0.5197, 0.9778, 0.6221], ["O", 0.051, 0.1112, 0.615], ["O", 0.6498, 0.2292, 0.8894], ["Ti", 0.2689, 0.665, 0.5799], ["O", 0.2729, 0.8678, 0.7766], ["Ti", 0.0659, 0.1526, 0.8798], ["Hf", 0.3052, 0.6548, 0.6854], ["O", 0.2633, 0.7274, 0.5352], ["O", 0.242, 0.7667, 0.9463], ["Hf", 0.787, 0.1471, 0.9148]]}, "structure_after_r2scan": {"lattice_angstrom": [[13.113, 0.0, 0.0], [0.0, 13.113, 0.0], [0.0, 0.0, 34.17]], "sites_fractional": [["In", 0.0339, 0.0129, 0.4862], ["In", 0.2373, 0.2467, 0.4836], ["In", 0.0096, 0.5208, 0.4713], ["In", 0.222, 0.7246, 0.4754], ["In", 0.534, 0.9944, 0.4816], ["In", 0.7234, 0.2225, 0.4725], ["In", 0.5606, 0.5143, 0.4991], ["In", 0.7284, 0.7035, 0.4732], ["Sb", 0.1289, 0.3753, 0.4319], ["Sb", 0.3828, 0.1233, 0.4411], ["Sb", 0.136, 0.8848, 0.4313], ["Sb", 0.3843, 0.6094, 0.4413], ["Sb", 0.6185, 0.3796, 0.4331], ["Sb", 0.8821, 0.1124, 0.4341], ["Sb", 0.6299, 0.8622, 0.429], ["Sb", 0.8731, 0.6198, 0.4203], ["In", 0.9964, 0.2472, 0.3853], ["In", 0.2611, 0.0093, 0.3847], ["In", 0.0056, 0.7586, 0.3835], ["In", 0.2579, 0.5046, 0.3855], ["In", 0.4963, 0.2491, 0.3861], ["In", 0.7534, 0.9976, 0.3839], ["In", 0.4887, 0.7409, 0.3861], ["In", 0.7427, 0.4895, 0.381], ["Sb", 0.125, 0.125, 0.3358], ["Sb", 0.375, 0.375, 0.3358], ["Sb", 0.125, 0.625, 0.3358], ["Sb", 0.375, 0.875, 0.3358], ["Sb", 0.625, 0.125, 0.3358], ["Sb", 0.875, 0.375, 0.3358], ["Sb", 0.625, 0.625, 0.3358], ["Sb", 0.875, 0.875, 0.3358], ["In", 0.0, 0.0, 0.2878], ["In", 0.25, 0.25, 0.2878], ["In", 0.0, 0.5, 0.2878], ["In", 0.25, 0.75, 0.2878], ["In", 0.5, 0.0, 0.2878], ["In", 0.75, 0.25, 0.2878], ["In", 0.5, 0.5, 0.2878], ["In", 0.75, 0.75, 0.2878], ["Sb", 0.125, 0.375, 0.2398], ["Sb", 0.375, 0.125, 0.2398], ["Sb", 0.125, 0.875, 0.2398], ["Sb", 0.375, 0.625, 0.2398], ["Sb", 0.625, 0.375, 0.2398], ["Sb", 0.875, 0.125, 0.2398], ["Sb", 0.625, 0.875, 0.2398], ["Sb", 0.875, 0.625, 0.2398], ["In", 0.0, 0.25, 0.1919], ["In", 0.25, 0.0, 0.1919], ["In", 0.0, 0.75, 0.1919], ["In", 0.25, 0.5, 0.1919], ["In", 0.5, 0.25, 0.1919], ["In", 0.75, 0.0, 0.1919], ["In", 0.5, 0.75, 0.1919], ["In", 0.75, 0.5, 0.1919], ["Sb", 0.125, 0.125, 0.1439], ["Sb", 0.375, 0.375, 0.1439], ["Sb", 0.125, 0.625, 0.1439], ["Sb", 0.375, 0.875, 0.1439], ["Sb", 0.625, 0.125, 0.1439], ["Sb", 0.875, 0.375, 0.1439], ["Sb", 0.625, 0.625, 0.1439], ["Sb", 0.875, 0.875, 0.1439], ["In", 0.0023, 0.9947, 0.0946], ["In", 0.2454, 0.2524, 0.0954], ["In", 0.9983, 0.497, 0.0947], ["In", 0.2438, 0.7589, 0.0956], ["In", 0.5032, 0.9936, 0.0935], ["In", 0.7484, 0.2538, 0.0955], ["In", 0.5067, 0.4951, 0.0966], ["In", 0.7528, 0.7488, 0.0954], ["Sb", 0.1155, 0.3669, 0.0456], ["Sb", 0.3678, 0.1253, 0.0459], ["Sb", 0.1368, 0.8885, 0.0418], ["Sb", 0.3788, 0.628, 0.0535], ["Sb", 0.6386, 0.3875, 0.044], ["Sb", 0.8706, 0.1224, 0.0493], ["Sb", 0.6347, 0.8725, 0.0438], ["Sb", 0.8611, 0.6104, 0.0456], ["In", 0.0225, 0.1997, 0.9968], ["In", 0.2305, 0.0525, 0.9863], ["In", 0.0155, 0.7283, 0.0115], ["In", 0.2479, 0.5127, 0.0077], ["In", 0.4672, 0.2911, 0.0097], ["In", 0.7253, 0.0366, 0.994], ["In", 0.5318, 0.7045, 0.0036], ["In", 0.7415, 0.5232, 0.9794], ["O", 0.5943, 0.4734, 0.5611], ["O", 0.7949, 0.4048, 0.5729], ["Hf", 0.2376, 0.3322, 0.9447], ["O", 0.9178, 0.6383, 0.8761], ["Hf", 0.6957, 0.1405, 0.5567], ["O", 0.2189, 0.3999, 0.6189], ["O", 0.9414, 0.5711, 0.5266], ["O", 0.0696, 0.0499, 0.972], ["O", 0.7897, 0.4238, 0.9318], ["O", 0.0372, 0.0253, 0.5499], ["O", 0.693, 0.1594, 0.9535], ["O", 0.6671, 0.0889, 0.7332], ["O", 0.5975, 0.8992, 0.884], ["O", 0.9828, 0.4894, 0.9492], ["O", 0.5559, 0.1838, 0.5818], ["O", 0.5138, 0.6826, 0.8913], ["O", 0.0025, 0.435, 0.8645], ["Ti", 0.3524, 0.3497, 0.8557], ["O", 0.075, 0.5898, 0.8207], ["Ti", 0.8712, 0.2863, 0.5501], ["O", 0.8722, 0.6656, 0.6391], ["Ti", 0.3785, 0.5619, 0.7761], ["Ti", 0.3368, 0.0156, 0.7772], ["O", 0.767, 0.0307, 0.8836], ["O", 0.1476, 0.6355, 0.5908], ["Ti", 0.2871, 0.4015, 0.5734], ["O", 0.6132, 0.7785, 0.5926], ["Ti", 0.5303, 0.7688, 0.5461], ["Ti", 0.4704, 0.4106, 0.6373], ["Ti", 0.5187, 0.9703, 0.8465], ["O", 0.7679, 0.5975, 0.5731], ["O", 0.3574, 0.667, 0.7424], ["O", 0.1147, 0.3823, 0.7951], ["Ti", 0.0357, 0.6622, 0.6156], ["Ti", 0.1175, 0.3663, 0.8475], ["O", 0.5833, 0.6832, 0.5101], ["O", 0.982, 0.6973, 0.9503], ["Ti", 0.8565, 0.5439, 0.75], ["Ti", 0.6537, 0.9222, 0.6164], ["O", 0.3831, 0.1373, 0.6392], ["O", 0.8843, 0.3819, 0.5096], ["O", 0.4407, 0.6928, 0.5785], ["Hf", 0.7167, 0.3842, 0.8818], ["Hf", 0.2145, 0.6032, 0.8448], ["O", 0.474, 0.8052, 0.9587], ["O", 0.9044, 0.6413, 0.7147], ["Ti", 0.3906, 0.7242, 0.9251], ["Hf", 0.5569, 0.1854, 0.924], ["O", 0.2296, 0.8876, 0.8663], ["O", 0.6239, 0.431, 0.83], ["O", 0.269, 0.284, 0.8243], ["O", 0.0757, 0.7519, 0.6578], ["Ti", 0.5209, 0.6679, 0.6248], ["O", 0.487, 0.0635, 0.8897], ["O", 0.4357, 0.4366, 0.8169], ["O", 0.1329, 0.6488, 0.896], ["O", 0.0146, 0.5354, 0.6397], ["Ti", 0.544, 0.3355, 0.5545], ["Ti", 0.4027, 0.3446, 0.7315], ["Ti", 0.8663, 0.7137, 0.9188], ["O", 0.771, 0.8324, 0.6278], ["O", 0.5149, 0.0794, 0.9644], ["O", 0.2941, 0.7287, 0.6294], ["O", 0.1235, 0.1475, 0.5048], ["Hf", 0.9802, 0.9797, 0.9335], ["O", 0.0383, 0.2287, 0.7445], ["O", 0.8805, 0.4466, 0.7102], ["O", 0.8097, 0.2275, 0.707], ["O", 0.7278, 0.5421, 0.4953], ["O", 0.5911, 0.0313, 0.8108], ["O", 0.4486, 0.0628, 0.755], ["Hf", 0.4839, 0.4763, 0.9421], ["Ti", 0.8961, 0.5406, 0.6654], ["O", 0.913, 0.8698, 0.6947], ["Hf", 0.0084, 0.7605, 0.7102], ["O", 0.1291, 0.6222, 0.9925], ["Hf", 0.5029, 0.9481, 0.9357], ["O", 0.2244, 0.4515, 0.8614], ["O", 0.1894, 0.2135, 0.9747], ["O", 0.4113, 0.4825, 0.888], ["O", 0.6603, 0.9333, 0.9498], ["O", 0.3599, 0.3976, 0.9778], ["O", 0.64, 0.2252, 0.7997], ["O", 0.3066, 0.7085, 0.8758], ["O", 0.6146, 0.1696, 0.6617], ["Ti", 0.9411, 0.5563, 0.8362], ["Ti", 0.8576, 0.9366, 0.6537], ["O", 0.2299, 0.1396, 0.5799], ["Ti", 0.7559, 0.6956, 0.6111], ["O", 0.2325, 0.3254, 0.5363], ["Ti", 0.5773, 0.1236, 0.7691], ["Ti", 0.7217, 0.5459, 0.8123], ["Ti", 0.2057, 0.8347, 0.6457], ["O", 0.086, 0.2172, 0.8311], ["O", 0.654, 0.6142, 0.6328], ["O", 0.3992, 0.347, 0.6776], ["O", 0.8736, 0.0848, 0.6593], ["O", 0.4438, 0.4713, 0.742], ["O", 0.416, 0.6248, 0.8223], ["O", 0.4726, 0.3688, 0.5142], ["O", 0.7957, 0.4742, 0.6426], ["Ti", 0.7392, 0.9104, 0.9057], ["O", 0.374, 0.9918, 0.8306], ["O", 0.4791, 0.2712, 0.8525], ["O", 0.6426, 0.0965, 0.5028], ["O", 0.5971, 0.4792, 0.8998], ["O", 0.1857, 0.4752, 0.9469], ["O", 0.2055, 0.0915, 0.8842], ["O", 0.7328, 0.7739, 0.8806], ["O", 0.4457, 0.5469, 0.6392], ["Ti", 0.5068, 0.5288, 0.8529], ["O", 0.4086, 0.8789, 0.8897], ["O", 0.2698, 0.5241, 0.6879], ["O", 0.7236, 0.5068, 0.7619], ["O", 0.8082, 0.475, 0.8464], ["Ti", 0.7006, 0.4764, 0.6033], ["O", 0.8544, 0.0446, 0.9549], ["O", 0.2484, 0.7764, 0.6981], ["O", 0.8128, 0.1993, 0.5945], ["Ti", 0.5996, 0.7531, 0.8615], ["O", 0.4845, 0.2625, 0.762], ["O", 0.2313, 0.9654, 0.6565], ["Hf", 0.1076, 0.5108, 0.7593], ["O", 0.0748, 0.6661, 0.4868], ["O", 0.7743, 0.6546, 0.9471], ["O", 0.0821, 0.8706, 0.921], ["O", 0.6629, 0.2866, 0.5329], ["O", 0.1142, 0.6559, 0.7395], ["O", 0.5794, 0.5596, 0.9771], ["O", 0.978, 0.0885, 0.8924], ["O", 0.2477, 0.5299, 0.7874], ["O", 0.843, 0.7556, 0.5093], ["Ti", 0.8224, 0.5013, 0.5305], ["O", 0.9957, 0.2466, 0.57], ["O", 0.5036, 0.8897, 0.5274], ["O", 0.0979, 0.8455, 0.7452], ["O", 0.9286, 0.245, 0.9493], ["Ti", 0.9691, 0.7244, 0.5209], ["Ti", 0.9407, 0.1741, 0.6242], ["Ti", 0.104, 0.1488, 0.56], ["Ti", 0.0825, 0.5812, 0.9443], ["Ti", 0.5445, 0.318, 0.8102], ["O", 0.0888, 0.4203, 0.7116], ["Ti", 0.1801, 0.7872, 0.9047], ["O", 0.6205, 0.6315, 0.8311], ["O", 0.48, 0.725, 0.6673], ["O", 0.9415, 0.9315, 0.6119], ["O", 0.6033, 0.3907, 0.6299], ["Hf", 0.3468, 0.8141, 0.8322], ["O", 0.2668, 0.3265, 0.7392], ["O", 0.0255, 0.8557, 0.5192], ["O", 0.9737, 0.7445, 0.5764], ["O", 0.1041, 0.2944, 0.9025], ["O", 0.7015, 0.9964, 0.5781], ["O", 0.7169, 0.9856, 0.6614], ["O", 0.3285, 0.2894, 0.9038], ["O", 0.1476, 0.8613, 0.5971], ["O", 0.308, 0.5336, 0.5587], ["Ti", 0.5129, 0.119, 0.6281], ["O", 0.8505, 0.288, 0.8807], ["Hf", 0.9385, 0.3706, 0.9176], ["O", 0.9711, 0.2801, 0.6551], ["Ti", 0.0297, 0.8926, 0.5736], ["Hf", 0.9407, 0.301, 0.71], ["O", 0.2308, 0.7266, 0.8071], ["O", 0.2339, 0.1023, 0.7722], ["O", 0.5055, 0.828, 0.8261], ["O", 0.202, 0.2299, 0.6716], ["O", 0.3928, 0.6062, 0.9502], ["Hf", 0.2287, 0.1142, 0.6376], ["O", 0.8245, 0.1797, 0.5214], ["O", 0.3269, 0.9982, 0.9399], ["O", 0.4194, 0.3562, 0.5923], ["O", 0.8395, 0.6229, 0.8009], ["Ti", 0.2108, 0.7727, 0.7526], ["Ti", 0.7289, 0.125, 0.6861], ["O", 0.9594, 0.4883, 0.7777], ["Hf", 0.2103, 0.3817, 0.6769], ["O", 0.8693, 0.8606, 0.9234], ["O", 0.522, 0.3173, 0.9494], ["Ti", 0.3093, 0.9951, 0.8874], ["Hf", 0.1648, 0.2391, 0.7743], ["O", 0.5296, 0.9816, 0.6254], ["O", 0.0677, 0.1153, 0.6188], ["O", 0.6697, 0.2389, 0.8891], ["Ti", 0.2855, 0.6647, 0.5747], ["O", 0.3087, 0.8757, 0.774], ["Ti", 0.0916, 0.1634, 0.8793], ["Hf", 0.3409, 0.6556, 0.6827], ["O", 0.2694, 0.7395, 0.5335], ["O", 0.2663, 0.7782, 0.9441], ["Hf", 0.809, 0.1586, 0.9134]]}, "definitions": "The barrier for holes is the channel's valence edge less the insulator's, and that for electrons is the insulator's conduction edge less the channel's. By our own rule, the glass's valence edge passes over one filled level for every 20 anions, which in oxides usually puts it 0.2 to 0.7 eV under the highest, and with nitrogen can put it further. Its conduction edge passes over up to as many empty levels that are spread over fewer than ten atoms.", "notes_on_the_results": {"caveats": ["The channel has next to no gap in this calculation, and any that the real one has would lower the barrier for electrons."]}, "run_times": ["r²SCAN and HSE06 on the channel's crystal in our DFT code (8 atoms): 59 s on 16 vCPUs (AMD EPYC).", "melt, quench and vibrations of the glass with PET-MAD, 6 runs (102 atoms): 1,561 to 2,541 s each on 4 vCPUs (AMD EPYC).", "r²SCAN relaxation of the glass in our DFT code, 6 runs (102 atoms): 176 to 588 s each on 16 vCPUs (AMD EPYC).", "levels of the glass in our DFT code, once with HSE06 and twice with dielectric-dependent PBE0, 6 runs (102 atoms): 340 to 670 s each on 16 vCPUs (AMD EPYC).", "melt and quench of the insulator on the channel with PET-MAD, 10 runs (280 atoms): 1,300 to 1,727 s each on 16 vCPUs (AMD EPYC, Intel Xeon).", "r²SCAN relaxation of the stack in our DFT code, 10 runs (280 atoms): 695 to 1,142 s each on 16 vCPUs (AMD EPYC, Intel Xeon)."]}